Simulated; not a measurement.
{"material": "amorphous As₈Te₈₄Se₈", "family": "selector and phase-change alloys", "design": {"base": "Te", "second": "Se", "second_percent": 8, "third": "As", "third_percent": 8, "fourth": null, "fourth_percent": 0}, "nominal_atomic_percent": {"As": 8.0, "Se": 8.0, "Te": 84.0}, "method": "One cell of this glass, which learned potentials quenched from the melt and DFT then relaxed. One cell's values scatter about the glass's. The melts were cooled under a load, which was chosen to bring six trial glasses near their measured densities. So fast a quench leaves more disorder than a real glass has, and the composition may really crystallise or unmix. VASP then calculated the cells in r²SCAN+rVV10 at one k-point, without spin. A cell counts as relaxed if no force is over 0.15 eV/Å. A learned potential proposes how the ions follow a strain or a field, and directions in which it slides are pinned. That can leave one cell's modulus a fifth too high. The moduli are Voigt's averages, an upper bound. Neighbours are counted within 0.4 Å of the sum of their covalent radii but not across four-membered rings, and their means are over the atoms. The mean bond length averages each kind of bond's median. The formation energy is from the elements' crystals and molecules, whose runs had their own cutoff and k-meshes, with no correction. The electrons' responses are plain r²SCAN's. The spectrum is of independent electrons on a finer mesh, with the empty bands raised by HSE06's shift. Tauc's line is fitted where α is 100,000 to 400,000 per cm. The index is at 1550 nm, from that spectrum alone. The index leaves out the defects' absorption, below the Tauc gap or under 0.25 eV in r²SCAN. A nearly gapless cell's index can be a fifth from the others'.", "check_against_measurements": {"summary": "Against measurements on chalcogenide films and glasses, this method's mean error, and its root-mean-square error in a change, were: density 3% low and 4% (32 cases, and 1 with no value); Young's modulus 14% low and 20% (32 cases); index 7% high and 11% (18 cases); dielectric constant κ 4% high and 24% (8 cases, and 2 with no value); Tauc gap 22% low and 29% (27 cases). Over amorphous materials of all sorts, they were 1% high and 2% for 50 bond lengths, and 1% high and 13% for 53 coordination numbers. Between like materials the Tauc gap did no better than predicting no change. There were too few cases to judge dielectric constant κ. No formation energy or thermal conductivity was compared.", "properties": {"density": {"bar": "met", "least_change_taken_as_resolved": "10%"}, "Young's modulus": {"bar": "missed, with an error in a change of 20%, against a bar of 13% and 44% for predicting no change", "least_change_taken_as_resolved": "22%"}, "refractive index": {"bar": "missed, with an error in a change of 11%, against a bar of 3.5% and 22% for predicting no change", "least_change_taken_as_resolved": "13%"}, "mean bond length": {"bar": "missed, with an error in a change of 2.7% among films, against a bar of 2% and 22% for predicting no change", "least_change_taken_as_resolved": "4%"}, "mean coordination number": {"bar": "missed, with an error in a change of 13% (15% among films), against a bar of 10% and 69% for predicting no change", "least_change_taken_as_resolved": "17%"}}, "failed": {"Tauc gap, between like materials": "an error in a change of 29%, against a bar of 9% and 24% for predicting no change"}}, "atoms_in_the_cell": {"As": 8, "Se": 8, "Te": 84}, "density_g_per_cm3": 5.657, "youngs_modulus_gpa": 19.861, "mean_coordination": 2.2, "mean_bond_length_angstrom": 2.777, "formation_energy_ev_per_atom": 0.118, "bulk_modulus_gpa": 17.44, "shear_modulus_gpa": 7.579, "failures": [], "structure_from_the_learned_potential": {"cubic_cell_side_angstrom": 15.082, "positions_angstrom": {"As": [[14.223, 6.017, 0.763], [1.708, 0.169, 7.865], [2.843, 14.012, 0.828], [12.176, 2.001, 9.706], [8.361, 4.231, 7.646], [0.225, 11.415, 8.016], [9.667, 11.013, 8.909], [13.759, 8.799, 9.293]], "Se": [[3.386, 13.958, 6.747], [12.996, 11.014, 8.707], [2.514, 1.807, 13.901], [6.268, 14.086, 0.728], [5.099, 0.862, 8.877], [14.134, 3.838, 14.771], [0.933, 9.728, 9.565], [14.267, 7.756, 7.137]], "Te": [[0.935, 12.155, 12.992], [13.046, 2.216, 6.255], [14.861, 2.329, 9.897], [2.796, 3.364, 0.934], [10.381, 8.417, 9.093], [10.216, 11.11, 12.469], [12.623, 14.51, 12.83], [0.349, 0.352, 11.752], [10.251, 5.115, 14.487], [5.112, 6.428, 0.097], [1.569, 6.287, 10.114], [6.235, 4.885, 4.674], [0.012, 11.329, 1.616], [0.084, 4.03, 6.777], [11.792, 14.46, 9.726], [6.601, 8.061, 7.249], [6.36, 5.647, 8.938], [14.785, 8.648, 2.575], [3.087, 14.894, 3.286], [11.621, 8.567, 2.233], [13.486, 8.257, 12.792], [6.04, 3.815, 14.522], [2.212, 2.964, 5.399], [8.954, 11.174, 1.125], [7.215, 8.077, 14.674], [4.164, 4.461, 7.406], [0.107, 12.898, 4.316], [3.088, 6.953, 6.448], [9.374, 10.977, 6.261], [11.142, 5.166, 11.775], [6.975, 12.971, 6.57], [12.666, 11.103, 13.766], [8.84, 8.996, 3.023], [10.101, 14.045, 14.098], [6.31, 11.551, 0.332], [2.755, 8.214, 2.592], [0.213, 14.471, 0.431], [7.153, 2.583, 6.011], [9.396, 13.879, 3.042], [5.64, 8.102, 2.994], [10.373, 1.4, 3.659], [7.066, 13.161, 11.405], [7.071, 11.124, 9.396], [2.497, 5.404, 3.597], [1.485, 6.173, 14.527], [8.05, 4.62, 12.824], [9.008, 1.314, 13.111], [2.954, 11.489, 1.608], [6.277, 0.375, 13.551], [5.796, 10.034, 4.984], [4.623, 1.933, 2.462], [14.647, 1.107, 2.593], [14.347, 5.711, 11.553], [3.48, 11.451, 7.683], [5.774, 2.37, 10.814], [10.736, 14.822, 7.102], [11.323, 4.468, 6.395], [2.853, 9.972, 5.25], [3.938, 9.023, 12.272], [8.906, 2.606, 9.616], [4.088, 8.467, 8.602], [12.145, 11.973, 1.697], [3.685, 12.175, 13.024], [4.405, 13.674, 10.643], [12.371, 12.808, 4.402], [11.702, 5.792, 2.552], [14.549, 14.491, 6.694], [14.877, 9.904, 5.778], [3.671, 6.193, 11.904], [12.478, 5.339, 8.816], [1.001, 8.836, 13.761], [10.117, 8.333, 12.009], [8.445, 2.376, 1.873], [3.117, 2.909, 11.672], [6.734, 8.779, 12.008], [11.954, 2.263, 12.355], [12.634, 2.44, 1.278], [8.99, 7.024, 5.468], [11.099, 8.69, 6.156], [8.13, 0.197, 8.047], [1.283, 13.549, 9.935], [6.83, 14.088, 3.983], [14.641, 5.454, 3.344], [8.338, 4.937, 2.777]]}}, "structure_relaxed_by_dft": {"cubic_cell_side_angstrom": 15.194, "positions_angstrom": {"As": [[14.3, 6.164, 0.846], [1.651, 0.13, 8.021], [2.808, 14.093, 0.805], [12.354, 1.95, 9.827], [8.302, 4.105, 7.623], [0.285, 11.65, 8.277], [9.794, 11.138, 8.693], [13.873, 9.006, 9.484]], "Se": [[3.301, 13.984, 6.859], [13.175, 11.253, 8.992], [2.257, 2.16, 14.243], [6.067, 14.019, 0.627], [5.192, 0.843, 9.18], [14.006, 4.063, 14.85], [1.03, 9.852, 9.668], [14.378, 8.006, 7.237]], "Te": [[0.849, 11.983, 13.084], [13.186, 2.377, 5.793], [15.018, 2.293, 9.867], [2.983, 3.646, 1.06], [10.655, 8.589, 9.013], [10.416, 11.209, 12.601], [12.815, 14.742, 12.921], [0.395, 0.478, 11.963], [10.487, 5.212, 14.333], [5.149, 6.736, 0.135], [1.611, 6.314, 10.252], [6.204, 4.797, 4.92], [0.095, 11.547, 1.771], [14.922, 4.092, 7.096], [11.878, 14.584, 9.957], [6.769, 7.991, 7.724], [6.427, 5.477, 9.028], [14.975, 8.832, 2.778], [3.011, 15.154, 3.203], [11.477, 8.39, 1.835], [13.621, 8.384, 12.926], [6.066, 4.125, 14.68], [2.005, 3.021, 5.619], [9.021, 11.312, 1.121], [7.422, 8.143, 14.829], [3.963, 4.392, 7.285], [0.035, 13.089, 4.434], [3.032, 7.037, 6.571], [9.332, 10.84, 6.084], [11.173, 5.188, 11.582], [7.052, 12.988, 6.598], [12.949, 11.394, 13.781], [8.89, 8.971, 2.788], [10.324, 14.089, 14.187], [6.417, 11.549, 0.078], [2.501, 8.267, 2.564], [0.114, 14.466, 0.454], [7.124, 2.342, 6.089], [9.312, 13.994, 2.95], [5.663, 7.762, 3.621], [10.385, 1.366, 3.602], [7.299, 13.233, 11.499], [7.294, 11.128, 9.499], [2.256, 5.554, 3.758], [1.412, 6.208, 14.723], [8.048, 4.821, 12.94], [9.168, 1.31, 13.491], [2.994, 11.685, 1.863], [6.484, 0.287, 13.653], [5.769, 10.002, 5.105], [4.757, 1.924, 2.424], [14.807, 1.225, 2.45], [14.285, 5.926, 11.358], [3.57, 11.56, 7.821], [6.377, 2.368, 10.829], [10.885, 14.881, 7.207], [11.112, 4.386, 5.993], [2.836, 10.1, 5.463], [4.278, 9.306, 11.983], [9.019, 2.506, 9.642], [4.184, 8.393, 8.808], [12.288, 11.901, 1.723], [3.737, 11.86, 13.041], [4.633, 13.814, 10.781], [12.397, 13.102, 4.295], [11.604, 5.684, 2.467], [14.57, 14.669, 6.882], [14.978, 10.203, 5.974], [3.59, 5.453, 11.999], [12.309, 5.472, 8.242], [0.967, 8.926, 13.896], [10.304, 8.477, 11.878], [8.529, 2.534, 1.844], [3.38, 2.696, 11.966], [7.069, 9.03, 12.086], [12.082, 2.417, 12.415], [12.663, 2.485, 1.231], [9.205, 7.025, 5.542], [11.342, 8.72, 5.969], [8.273, 0.013, 8.043], [1.374, 13.731, 10.219], [6.763, 14.011, 4.006], [14.641, 5.488, 3.417], [8.3, 5.024, 2.957]]}}, "run_times": ["melt and quench on a learned NEP in LAMMPS, and an anneal on PET-MAD-S 1.6, 6 runs (100 atoms): 838 to 1,147 s each on 4 vCPUs (AMD EPYC).", "r²SCAN+rVV10 relaxation in VASP, 6 runs (100 atoms): 1,153 to 2,520 s each on 16 vCPUs (AMD EPYC, Intel Xeon).", "a step, with no result, 4 runs: 73 to 156 s each on 16 vCPUs (AMD EPYC, Intel Xeon).", "r²SCAN+rVV10 elastic constants in VASP, 6 runs (100 atoms): 1,135 to 2,009 s each on 16 vCPUs (AMD EPYC, Intel Xeon).", "HSE06 levels in VASP, 4 runs (100 atoms): 254 to 296 s each on 16 vCPUs (AMD EPYC, Intel Xeon).", "r²SCAN optical spectrum in VASP, 4 runs (100 atoms): 450 to 599 s each on 16 vCPUs (AMD EPYC, Intel Xeon)."]}